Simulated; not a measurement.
{"formula": "LiFeV(P2O7)2", "space_group": "P1", "property": "band gap", "method": {"name": "HSE06, without phonons or spin–orbit coupling", "program": "dft", "known_error": "In our tests on 44 magnetic insulators of 3d metals, HSE06 missed the measured gap, mostly an edge of absorption, by 0.7 eV on average, and was usually too wide."}, "notes": ["The least direct gap is taken within one spin.", "HSE06's band edges were sought on its k-mesh, at points where the ground state's bands lie at or near their edges, and where its own levels pointed to a narrower gap. So a place that symmetry doesn't fix is usually taken from those bands, and is only rough.", "Excitations within a partly filled d shell can absorb light far below this gap.", "Coordinates of k are in the reciprocal axes of the conventional cell.", "The remaining notes are on the crystal's structure and ground state.", "r²SCAN+U can choose the wrong magnetic order, or give one to a crystal that really has none."], "caution": "The crystal's structure or ground state is in some doubt; see the notes after the results.", "values": {"band_gap_eV": 3.01, "gap_type": "indirect, but nearly direct", "valence_top_at": "near k = (0.13, −0.25, 0.25)", "conduction_bottom_at": "zone-boundary point k = (0, 0.5, 0)", "least_direct_gap_eV": 3.04, "least_direct_gap_at": "zone-boundary point k = (0, 0.5, −0.5)", "sizes_of_the_largest_moments_within_atomic_spheres_μB": {"Fe": 4.1, "V": 0.8}}, "structure": {"cell": {"a": 4.823, "b": 6.932, "c": 8.025, "alpha": 90.17, "beta": 90.77, "gamma": 107.61}, "sites": [["Li", "1a", -0.0001, -0.0012, 0.0005], ["Fe", "1a", 0.049, 0.0563, 0.3695], ["V", "1a", 0.622, 0.6001, 0.8591], ["P", "1a", 0.0682, 0.4218, 0.083], ["P", "1a", 0.2332, 0.847, 0.6817], ["P", "1a", 0.4392, 0.811, 0.1863], ["P", "1a", 0.6234, 0.2375, 0.5898], ["O", "1a", 0.1138, 0.836, 0.5081], ["O", "1a", 0.229, 0.935, 0.176], ["O", "1a", 0.2521, 0.5789, 0.2168], ["O", "1a", 0.2599, 0.413, 0.9341], ["O", "1a", 0.4239, 0.7068, 0.7039], ["O", "1a", 0.4342, 0.2384, 0.439], ["O", "1a", 0.4384, 0.0704, 0.7213], ["O", "1a", 0.587, 0.8115, 0.0169], ["O", "1a", 0.6572, 0.8662, 0.326], ["O", "1a", 0.701, 0.4322, 0.6928], ["O", "1a", 0.8131, 0.4952, 0.0275], ["O", "1a", 0.8957, 0.1831, 0.5516], ["O", "1a", 0.9686, 0.2189, 0.1669], ["O", "1a", 1.0032, 0.8109, 0.8172]], "relaxed_in": "r²SCAN+U (U = 2.5 eV on Fe and 1 eV on V)", "starting_structure": "a calculated one from the Materials Project"}, "ground_state": {"method": "r²SCAN+U", "program": "dft", "energy_above_hull_meV_per_atom": 8, "band_gap_eV": 1.37, "magnetic_order": "ferromagnetic", "kind_of_order_is_decided_in_this_method": false}, "notes_on_the_results": {"notes": ["Both edges belong to the majority spin.", "The remaining notes are on the crystal's structure and ground state.", "The magnetic order is undecided, since the lowest states are too close to rank with confidence.", "The gap depends on the order: in r²SCAN+U and on the same k-points, another state, with opposed spins and no net moment, has a gap that is 0.18 eV wider."]}, "run_times": {"this_property": ["HSE06 single point with band energies (21 atoms, 32 k-points, bands at 5 k-points, spin-polarised): 81 s on 16 vCPUs (AMD EPYC)."]}}